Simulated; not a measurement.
{"formula": "K3Ta2AsSe11", "space_group": "Cc", "property": "relaxed structure and ground state", "method": {"name": "MS2", "program": "VASP 6.6.1", "in_general": "The crystal is relaxed with density functional theory in VASP, a plane-wave PAW code, using MS2, a meta-GGA functional, with spin. DFT starts from a learned potential's guess (PET-MAD or PET-OMat) where that lies near the starting structure, and from the starting structure too where the guess goes far. A few collinear magnetic orders are tried wherever a moment survives, and the relaxation keeps the starting symmetry unless such an order lowers it. All this is at 0 K, for perfectly ordered crystals, without zero-point energy, spin–orbit coupling, a Hubbard U or long-range dispersion forces. VASP gives the energies, forces and stresses, and our own optimiser moves the atoms and the cell, with the stress corrected for the finite cutoff. In our tests, runs on one structure settled in states up to 0.17 eV per atom apart, and volumes were up to 8% too small."}, "structure": {"cell": {"a": 14.958, "b": 13.229, "c": 9.977, "beta": 99.41}, "sites": [["K", "4a", 0, 0.0681, 0], ["K", "4a", 0.116, 0.4146, 0.7589], ["K", "4a", 0.2465, 0.0699, 0.656], ["Ta", "4a", 0.2002, 0.2287, 0.2724], ["Ta", "4a", 0.3852, 0.2949, 0.0884], ["As", "4a", 0.4638, 0.1555, 0.8169], ["Se", "4a", 0.0371, 0.1673, 0.6735], ["Se", "4a", 0.0887, 0.307, 0.076], ["Se", "4a", 0.1177, 0.3463, 0.426], ["Se", "4a", 0.1313, 0.078, 0.3292], ["Se", "4a", 0.2085, 0.204, 0.0147], ["Se", "4a", 0.299, 0.4616, 0.0245], ["Se", "4a", 0.3052, 0.4037, 0.2497], ["Se", "4a", 0.3289, 0.2515, 0.4809], ["Se", "4a", 0.3692, 0.1621, 0.2925], ["Se", "4a", 0.3959, 0.3163, 0.8314], ["Se", "4a", 0.3976, 0.102, 0.0133]], "relaxed_in": "MS2", "starting_structure": "a measured one from the Crystallography Open Database", "before_relaxation": {"space_group": "Cc", "cell": {"a": 14.924, "b": 12.938, "c": 9.943, "beta": 100.32}, "sites": [["K", "4a", 0, 0.0675, 0], ["K", "4a", 0.1196, 0.4193, 0.7515], ["K", "4a", 0.2468, 0.0768, 0.6657], ["Ta", "4a", 0.2014, 0.2274, 0.272], ["Ta", "4a", 0.3861, 0.2904, 0.0871], ["As", "4a", 0.4651, 0.1494, 0.818], ["Se", "4a", 0.0383, 0.1704, 0.6733], ["Se", "4a", 0.0902, 0.3098, 0.0718], ["Se", "4a", 0.1208, 0.3481, 0.4265], ["Se", "4a", 0.1297, 0.0765, 0.3289], ["Se", "4a", 0.2062, 0.2015, 0.0126], ["Se", "4a", 0.3006, 0.4625, 0.0241], ["Se", "4a", 0.3089, 0.4046, 0.2488], ["Se", "4a", 0.3337, 0.2471, 0.4821], ["Se", "4a", 0.3703, 0.1554, 0.2944], ["Se", "4a", 0.3952, 0.3136, 0.828], ["Se", "4a", 0.4006, 0.0925, 0.0125]]}}, "values": {"volume_Å3_per_atom": 28.64, "density_g_per_cm3": 4.85, "formation_energy_eV_per_atom": -0.773, "band_gap_eV": 1.5, "least_direct_gap_eV": 1.55, "magnetic_order": "none"}, "measured": ["Measured at an unlisted temperature: a = 14.924 Å, b = 12.938 Å, c = 9.943 Å and β = 100.32° (Do and Kanatzidis, Journal of Alloys and Compounds 381, 41, 2004; COD 1536479). The relaxed volume is 3.1% larger. In the measured cell, the relaxed fractional coordinates put every atom within 0.14 Å of its measured place."], "notes_on_the_results": {"notes": ["Relaxed K₃Ta₂AsSe₁₁: space group Cc, 34 atoms in the primitive cell, 28.64 Å³ per atom, 4.85 g/cm³", "Neighbours: K1 has 10 Se at 3.36 to 3.94 Å [1 more Se at 4.17 Å]. K2 has 12 Se at 3.45 to 4.33 Å and 1 As at 4.01 Å [1 more As at 4.71 Å]. K3 has 10 Se at 3.28 to 4.17 Å and 1 As at 3.57 Å [2 more Se at 4.49 to 4.57 Å]. Ta1 and Ta2 have 7 Se at 2.35 to 2.89 Å [distorted TaSe₇ pentagonal bipyramid]. As has 3 Se (1 at 2.37, 1 at 2.38 and 1 at 2.44 Å) and 2 K at 3.57 and 4.01 Å. Se1 and Se4 have 1 Ta at 2.35 to 2.36 Å and 4 K at 3.28 to 3.64 Å. Se2 has 1 Se at 2.41 Å, 1 Ta at 2.57 Å (Se–Se–Ta 63°) and 3 K (1 at 3.46, 1 at 3.55 and 1 at 4.10 Å). Se3 has 1 As at 2.38 Å, 1 Ta at 2.63 Å (As–Se–Ta 104°) and 2 K at 3.45 and 3.57 Å. Se5 has 1 Se at 2.41 Å, 2 Ta at 2.61 and 2.89 Å and 4 K at 3.58 to 4.12 Å. Se6 and Se8 have 1 Se at 2.36 to 2.38 Å, 1 Ta at 2.58 to 2.61 Å (Se–Se–Ta 63 to 64°) and 2 K at 3.32 to 3.54 Å. Se7 and Se9 have 1 Se at 2.36 to 2.38 Å, 2 Ta at 2.59 to 2.83 Å and 2 K at 3.53 to 3.89 Å. Se10 has 1 As at 2.37 Å, 1 Ta at 2.61 Å (As–Se–Ta 93°) and 1 K at 3.94 Å. Se11 has 1 As at 2.44 Å, 1 Ta at 2.67 Å (As–Se–Ta 90°) and 3 K (1 at 3.65, 1 at 3.76 and 1 at 3.92 Å). The shortest Ta–Ta distance is 3.67 Å.", "Formation energy: −0.773 eV per atom, from bcc K (space group Im-3m), bcc Ta (space group Im-3m), grey As (space group R-3m) and trigonal Se (space group P3_121).", "Magnetism: no moments survive from a start with parallel spins.", "Band gap (MS2): 1.50 eV, indirect, from a point near k = (0, 0.67, 0) to a point near k = (0.84, 0, −0.58). The least direct gap is 1.55 eV, at a point near k = (0.71, 0.04, 0.4). Here k is in the reciprocal axes of the conventional cell."]}, "run_times": {"this_calculation": ["The learned potential PET-MAD, first guess at the structure, which DFT may not use (34 atoms): 11 s on 4 vCPUs (Intel Xeon).", "VASP, MS2 single point, 2 runs (34 atoms): 20 min (9 k-points, spin-polarised, light settings) and 37 min (24 k-points) on 16 vCPUs (AMD EPYC).", "The learned potential PET-OMat, finite-difference Hessian to precondition DFT's relaxation (34 atoms): 14 s on 4 vCPUs (Intel Xeon).", "VASP, MS2 relaxation (34 atoms, 9 k-points, 8 steps): 67 min on 16 vCPUs (AMD EPYC).", "VASP, MS2 single point with band energies (34 atoms, 12 k-points, bands at 177 k-points): 1.8 h on 16 vCPUs (Intel Xeon).", "Together these used 61 vCPU-hours."]}}